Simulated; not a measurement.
{"formula": "Y2NiAuC", "space_group": "P4/mmm", "property": "relaxed structure and formation energy", "method": {"name": "r²SCAN", "program": "dft", "known_error": "On alloys and other crystals with few anions or none in our tests, it missed measured formation enthalpies by 0.05 eV per atom and volumes by 1.5% on average. Its competing phases and elements may have used any of our builds. Put on one zero, their energies agreed within 0.13 meV per atom in nine of ten, but about one magnetic run in fifty ended in another state."}, "notes": ["A learned potential took the relaxation's first steps, and DFT finished it. No distortion of lower symmetry was looked for, except any that an order of spins or orbitals brings, so the crystal may be unstable against one.", "The values with spin–orbit coupling rest on a further run, with no atom moved. All the others leave it out.", "The hull is built from a list of measured and predicted phases of these elements, in the same method. Most of those were relaxed by a learned potential and then loosely by DFT, which in a few left the potential's cell as it was.", "In our tests the cohesive energies of 22 transition metals missed by 0.4 eV per atom on average, and a compound carries its elements' errors in proportion.", "The states at the Fermi level are averaged over about 0.1 eV.", "Our list of phases has no other structure of this formula, so none was compared.", "This is the lowest state found from seven collinear starts."], "structure": {"cell": {"a": 4.995, "c": 3.651}, "sites": [["Y", "2e", 0, 0.5, 0.5], ["Ni", "1a", 0, 0, 0], ["Au", "1c", 0.5, 0.5, 0], ["C", "1b", 0, 0, 0.5]], "relaxed_in": "r²SCAN", "before_relaxation": {"source": "a calculated one from the Alexandria database", "space_group": "P4/mmm", "cell": {"a": 5.015, "c": 3.684}, "sites": [["Y", "2e", 0, 0.5, 0.5], ["Ni", "1a", 0, 0, 0], ["Au", "1c", 0.5, 0.5, 0], ["C", "1b", 0, 0, 0.5]]}}, "values": {"formation_energy_eV_per_atom": -0.625, "energy_above_hull_meV_per_atom": 42, "cohesive_energy_eV_per_atom": 5.41, "band_gap_eV": 0.0, "states_at_fermi_level_per_eV_per_atom": 0.63, "unenhanced_sommerfeld_coefficient_mJ_per_K2_per_mol_of_atoms": 1.49, "density_g_per_cm3": 8.12, "volume_Å3_per_atom": 18.22, "magnetic_order": "none", "formation_energy_with_spin_orbit_eV_per_atom": -0.634, "band_gap_with_spin_orbit_eV": 0.0, "states_at_fermi_level_with_spin_orbit_per_eV_per_atom": 0.67, "dimensions_of_bonding": 3, "is_polar": false, "nearest_neighbours_Å": {"Ni–C": 1.83, "Y–C": 2.5, "Y–Au": 3.09}, "neighbours": {"Y": "2 C at 2.50 Å (180° apart), 4 Ni at 3.09 Å, 4 Au at 3.09 Å and 6 Y (4 at 3.53 and 2 at 3.65 Å)", "Ni": "2 C at 1.83 Å (180° apart) and 8 Y at 3.09 Å", "Au": "8 Y at 3.09 Å", "C": "2 Ni at 1.83 Å (180° apart) and 4 Y at 2.50 Å [CNi₂Y₄ octahedron]"}, "shortest_distances_of_other_pairs_Å": {"Ni–Au": 3.53, "Ni–Ni": 3.65, "Au–Au": 3.65}, "lowest_mixture_of_other_formulas": [{"formula": "YNiC", "space_group": "P4_2/mmc", "share_of_atoms": 0.6, "formation_energy_eV_per_atom": -0.474, "structure_is_by_analogy": true}, {"formula": "YAu", "space_group": "Cmcm", "share_of_atoms": 0.4, "formation_energy_eV_per_atom": -0.957, "structure_is_from": "the Materials Project"}], "energy_above_that_mixture_meV_per_atom": 42}, "notes_on_the_results": {"notes": ["The formation energy is relative to hcp Y (ferromagnetic in r²SCAN, unlike the real metal; the moments lower that metal by about 40 meV per Y atom), ferromagnetic fcc Ni, fcc Au and graphite."]}, "run_times": {"relaxation_and_ground_state": ["The learned potential PET-OMat, first guess at the structure, which DFT may not use (5 atoms): 13 s on 4 vCPUs (Intel Xeon).", "r²SCAN single point, 14 runs: from 6 s (5 atoms, 350 k-points, light settings) to 20 s (5 atoms, 900 k-points, spin-polarised) on 4 vCPUs (AMD EPYC), summing to 2.9 min.", "r²SCAN relaxation, 3 runs (5 atoms): from 15 s (900 k-points, 4 steps) to 25 s (432 k-points, spin-polarised, 5 steps) on 4 vCPUs (AMD EPYC), summing to 62 s.", "r²SCAN single point with band energies (5 atoms, 448 k-points, bands at 228 k-points): 10 s on 4 vCPUs (AMD EPYC).", "r²SCAN single point with density of states (5 atoms, 250 k-points, 2,000-point k-mesh for the density of states): 11 s on 4 vCPUs (AMD EPYC).", "r²SCAN+SOC single point with density of states (5 atoms, 250 k-points, 2,000-point k-mesh for the density of states): 12 s on 16 vCPUs (AMD EPYC).", "Together these used 21 vCPU-minutes."]}}